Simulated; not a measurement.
{"formula": "Ti2InS", "space_group": "R3m", "property": "optical response and colour of a metal", "method": {"name": "r²SCAN", "program": "dft", "known_error": "In our tests on 21 metals, its reflectance near 633 nm missed the measured one by 4 percentage points in the median, but by 19 to 28 in copper, TiN and AuAl₂, and in an earlier test by 38 in VN."}, "notes": ["The spectrum is that of independent particles, without local fields or spin–orbit coupling. The free electrons' damping isn't calculated, but taken as 0.1 eV. The transitions between bands are smeared by 0.1 eV, and their lifetimes, which would smooth peaks and dips, are left out.", "A reflectance is a flat surface's at normal incidence, and the colour is that of its mirror reflection in daylight. They and ε are means over polarisations. The film is free-standing and has that mean ε, and the sunlight is AM1.5G. The sphere is far smaller than the wavelength, and a value for a range is a mean over photon energy.", "The lowest plasmon is taken as the first energy at which ε₁ rises through zero with an ε₂ under 2, or under 5 if that zero is sharp. The strongest peak of energy loss can lie far higher. Over 8 eV ε₁ often grazes zero, so the plasmon can be many eV wide, and another zero could have counted. Its energy hasn't been tested against measurement."], "structure": {"cell": {"a": 3.364, "c": 21.654}, "sites": [["Ti", "3a", 0, 0, 0], ["Ti", "3a", 0, 0, 0.2102], ["In", "3a", 0, 0, 0.4374], ["S", "3a", 0, 0, 0.6053]], "relaxed_in": "r²SCAN", "starting_structure": "a calculated one from the Alexandria database"}, "values": {"unscreened_plasma_energy_of_free_electrons_eV": 3.2, "least_unscreened_plasma_energy_over_polarisations_eV": 1.97, "polarisation_of_plasmon_and_onset": "across c", "lowest_plasmon_eV": 18.17, "interband_onset_eV": null, "reflectance_percent": {"450 nm": 51, "550 nm": 54, "633 nm": 53, "650 nm": 53}, "permittivity_at_633_nm": {"ε1": 5.5, "ε2": 23}, "interband_ε2": {"0.5 eV": 24, "0.75 eV": 26, "1 eV": 37, "1.25 eV": 29, "1.5 eV": 25, "2 eV": 23, "3 eV": 13, "5 eV": 9.4}, "colour_CIELAB": {"L*": 78, "a*": -1, "b*": 3, "C*": 3}, "sunlight_absorbed_by_an_opaque_piece_percent": 46, "daylight_through_a_10_nm_film_percent": 21, "width_of_hyperbolic_range_eV": 0.0, "absorption_of_a_small_sphere_in_water_um2_per_um3": {"400 to 700 nm": 14, "700 to 1350 nm": 4.8}, "mean_interband_ε2_from_800_to_2500_nm": 29}, "ground_state": {"method": "r²SCAN", "program": "dft", "energy_above_hull_meV_per_atom": 80, "magnetic_order": "none"}, "notes_on_the_results": {"notes": ["The free electrons' plasma energy is 3.20 eV (3.7 across c and 2.0 along c). The plasmon is given for light polarised across c, where the crystal conducts best. That polarisation's ε₁ first rises through zero at 0.67 eV, but with an ε₂ of 27 that is too damped to count as a plasmon. The lowest zero that is sharp, or has little loss, is the plasmon at 18.17 eV.", "Up to 8 eV, the mean ε₂ of the transitions between bands has a local peak of 39 at 1.0 eV. For light polarised across c, the ε₂ of the transitions between bands is already over 1 at 0.3 eV, the lowest energy that is looked at, so no onset is given. A clear window, in which it stays under 1 just above the plasmon, is looked for only where the plasmon lies under 5 eV.", "The absorption of a small sphere of it in water has no strong, clear peak between 0.5 and 5 eV, but rises to 57 μm² per μm³ by 5 eV. The sphere's plasmon needs ε₁ near −3.5 and a small ε₂.", "From 0.31 eV to 0.67 eV, ε₁ is negative for one polarisation and positive for another, and that is the widest of several such stretches. But to count as hyperbolic it has to be larger in size than ε₂ in both, and no such range is 0.05 eV wide. Within that stretch it comes nearest at 0.48 eV, where ε is −32 + 39i across c and 20 + 24i along c."]}, "run_times": {"this_property": ["r²SCAN single point with independent-particle optics (4 atoms, 1,024 k-points, 55 bands, k·p interpolation between the k-points): 34 s on 4 vCPUs (AMD EPYC)."]}}